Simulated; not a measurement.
{"formula": "HfZrCu2Ge4", "space_group": "P4mm", "property": "plasma frequency and Fermi velocity", "method": {"name": "r²SCAN", "program": "The DFT code and BoltzTraP2 26.3.1", "known_error": "In our tests on 28 metals, its plasma frequencies missed the measured ones by 13% in the median and were mostly too high, most of all in the magnets Fe and FeSn, at 1.7 and 2.6 times the measured."}, "notes": ["BoltzTraP2 interpolated the bands from 360 irreducible k-points. The sums over the Fermi surface are at 300 K, without spin–orbit coupling. The plasma frequency is Drude's, unscreened. All electrons are taken to have one mean free path λ, which isn't calculated. Correlations that make electrons heavier are left out."], "values": {"plasma_frequency_eV": 4.6, "rms_fermi_velocity_1e5_m_per_s": 5.89, "resistivity_times_mean_free_path_1e-16_ohm_m2": 14.6, "lowest_plasma_frequency_eV": 3.65, "highest_plasma_frequency_eV": 5.01, "resistivity_times_mean_free_path_along_best_axis_1e-16_ohm_m2": 12.6, "resistivity_times_mean_free_path_along_worst_axis_1e-16_ohm_m2": 21.3}, "structure": {"cell": {"a": 3.777, "c": 9.149}, "sites": [["Hf", "1a", 0, 0, 0], ["Zr", "1b", 0.5, 0.5, 0.4749], ["Cu", "2c", 0.5, 0, 0.7405], ["Ge", "1a", 0, 0, 0.5678], ["Ge", "1b", 0.5, 0.5, 0.9128], ["Ge", "2c", 0.5, 0, 0.2361]], "relaxed_in": "r²SCAN", "starting_structure": "a calculated one from the Open Quantum Materials Database"}, "ground_state": {"method": "r²SCAN", "program": "dft", "energy_above_hull_meV_per_atom": 0, "magnetic_order": "none"}, "notes_on_the_results": {"notes": ["The plasma frequency is 5.01 eV in the ab plane and 3.65 along c, with a root mean square of 4.60. On their own k-mesh, these sums have 0.38 states per eV and atom at the Fermi level.", "The resistivity times λ is 12.6 × 10⁻¹⁶ Ω m² in the ab plane and 21.3 along c, with a harmonic mean of 14.6."]}, "run_times": {"this_property": ["r²SCAN single point with band energies, 2 runs (8 atoms, 384 k-points): 20 s (bands at 72 k-points) and 31 s (bands at 147 k-points) on 4 vCPUs (AMD EPYC).", "r²SCAN single point with band energies, 3 runs (8 atoms, 384 k-points): from 15 s (bands at 360 k-points) to 20 s (bands at 320 k-points) on 16 vCPUs (AMD EPYC), summing to 53 s.", "BoltzTraP2, band interpolation and Boltzmann transport, 3 runs (8 atoms, 4 bands): from 5 s (147 irreducible k-points) to 8 s (360 irreducible k-points) on 4 vCPUs (AMD EPYC), summing to 19 s.", "Together these used 19 vCPU-minutes."]}}